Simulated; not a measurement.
{"formula": "Sc2ZrZn3", "space_group": "P4/mmm", "property": "optical response and colour of a metal", "method": {"name": "r²SCAN", "program": "dft", "known_error": "In our tests on 21 metals, its reflectance near 633 nm missed the measured one by 4 percentage points in the median, but by 19 to 28 in copper, TiN and AuAl₂, and in an earlier test by 38 in VN."}, "notes": ["The spectrum is that of independent particles, without local fields or spin–orbit coupling. The free electrons' damping isn't calculated, but taken as 0.1 eV. The transitions between bands are smeared by 0.1 eV, and their lifetimes, which would smooth peaks and dips, are left out.", "A reflectance is a flat surface's at normal incidence, and the colour is that of its mirror reflection in daylight. They and ε are means over polarisations. The film is free-standing and has that mean ε, and the sunlight is AM1.5G. The sphere is far smaller than the wavelength, and a value for a range is a mean over photon energy. The dip is the lowest clear local minimum from 390 to 750 nm, and its place is only rough.", "These are the figures of the magnetic order that is given, and can change much with that order. The plasma energy and colour can be far off if the moments are false.", "The lowest plasmon is taken as the first energy at which ε₁ rises through zero with an ε₂ under 2, or under 5 if that zero is sharp. The strongest peak of energy loss can lie far higher. Over 8 eV ε₁ often grazes zero, so the plasmon can be many eV wide, and another zero could have counted. Its energy hasn't been tested against measurement."], "caution": "The crystal's structure or ground state is in some doubt; see the notes after the results.", "structure": {"cell": {"a": 3.322, "c": 10.01}, "sites": [["Sc", "2g", 0, 0, 0.3333], ["Zr", "1a", 0, 0, 0], ["Zn", "1d", 0.5, 0.5, 0.5], ["Zn", "2h", 0.5, 0.5, 0.1688]], "relaxed_in": "r²SCAN", "starting_structure": "a calculated one from the Alexandria database"}, "values": {"unscreened_plasma_energy_of_free_electrons_eV": 3.39, "least_unscreened_plasma_energy_over_polarisations_eV": 2.92, "polarisation_of_plasmon_and_onset": "across c", "lowest_plasmon_eV": 13.99, "interband_onset_eV": null, "reflectance_percent": {"450 nm": 48, "550 nm": 52, "633 nm": 52, "650 nm": 51}, "permittivity_at_633_nm": {"ε1": 3.7, "ε2": 21}, "dip_in_reflectance": {"wavelength_nm": 460, "reflectance_percent": 48}, "interband_ε2": {"0.5 eV": 38, "0.75 eV": 19, "1 eV": 16, "1.25 eV": 21, "1.5 eV": 24, "2 eV": 20, "3 eV": 15, "5 eV": 5.8}, "colour_CIELAB": {"L*": 77, "a*": -1, "b*": 3, "C*": 3}, "sunlight_absorbed_by_an_opaque_piece_percent": 48, "daylight_through_a_10_nm_film_percent": 24, "width_of_hyperbolic_range_eV": 0.0, "absorption_of_a_small_sphere_in_water_um2_per_um3": {"400 to 700 nm": 15, "700 to 1350 nm": 5.5}, "mean_interband_ε2_from_800_to_2500_nm": 21}, "ground_state": {"method": "r²SCAN", "program": "dft", "energy_above_hull_meV_per_atom": 7, "magnetic_order": "ferromagnetic"}, "notes_on_the_results": {"notes": ["The free electrons' plasma energy is 3.39 eV (3.6 across c and 2.9 along c). The plasmon is given for light polarised across c, where the crystal conducts best. That polarisation's ε₁ first rises through zero at 0.90 eV, but with an ε₂ of 17 that is too damped to count as a plasmon. The lowest zero that is sharp, or has little loss, is the plasmon at 13.99 eV.", "Up to 8 eV, the mean ε₂ of the transitions between bands has local peaks of 24 at 1.4 eV and 12 at 6.6 eV. For light polarised across c, the ε₂ of the transitions between bands is already over 1 at 0.3 eV, the lowest energy that is looked at, so no onset is given. A clear window, in which it stays under 1 just above the plasmon, is looked for only where the plasmon lies under 5 eV.", "Between 0.5 and 5 eV, a small sphere of it in water absorbs with its most prominent peak at 4.96 eV, where its cross-section for each volume is 73 μm² per μm³ and ε is −0.89 + 6.0i for the polarisation that absorbs most. The sphere's plasmon needs ε₁ near −3.5 and a small ε₂.", "From 2.20 eV to 2.50 eV, ε₁ is negative for one polarisation and positive for another, and that is the widest of several such stretches. But to count as hyperbolic it has to be larger in size than ε₂ in both, and no such range is 0.05 eV wide. Within that stretch it comes nearest at 2.27 eV, where ε is 0.45 + 18i across c and −0.45 + 18i along c.", "The remaining notes are on the crystal's structure and ground state.", "DFT often gives a metal weak moments that the real one lacks, so this one's may not be real."]}, "run_times": {"this_property": ["r²SCAN single point with independent-particle optics (6 atoms, 768 k-points, 192-point k-mesh for the optics, 85 bands, k·p interpolation between the k-points, spin-polarised): 67 s on 4 vCPUs (AMD EPYC)."]}}